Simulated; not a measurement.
{"step": "AlFI* → AlF* + I*", "face": "NiAl(110)", "about": "Part of a network of reactions for the thermal atomic layer deposition of NiAl on itself. The slab was cut from the crystal at rev-vdW-DF2's lattice (a = 2.881 Å), and is 6.2 Å thick, with its lowest 50% of atoms held and Al and Ni outermost. In rev-vdW-DF2 it had the lowest surface energy of 8 endings of 5 low-index faces that aren't polar, each in its smallest cell, at chemical potentials midway between those of the film's equilibria with its two neighbouring solids. In rev-vdW-DF2's tests of this slab with Cl, CO and an adatom, a finer k-mesh than the energies' moved an energy of adsorption by up to 0.02 eV (1.2%), a wider cell (where the site was the same) by 0.01 eV (1.1%), and more held layers by 0.04 eV (2.9%), where the percentages are of those energies' mean size.", "method": "Plane-wave PAW DFT in our DFT code. rev-vdW-DF2 made the structures and vibrations, from starts that learned potentials proposed, and r²SCAN+rVV10, optB88-vdW and RPBE are single points on those structures. optB88-vdW is close kin to rev-vdW-DF2, so their agreement shows little, and RPBE has no dispersion, so it binds large fragments too weakly. A star marks what is adsorbed. Each fragment is alone in its cell on a clean face, where a film that grows is crowded and rough. Energies are electronic, with no zero-point energy unless they say so. The slab is Al32Ni32, with its lowest 32 atoms held, in a cell of 0.94 nm² by 22.5 Å, with a dipole correction. Its k-mesh is 2×2 shifted for structures and 3×3 for energies, which are extrapolated from a Gaussian smearing of 0.2 eV. Each energy had a search for lower electronic states. rev-vdW-DF2's also tested for a magnet, and the other methods have spin only where it found one. Wavenumbers are with the slab held still, so by the reduced mass the stretch of a bond to one of its atoms is too low, by up to about half where that atom is much the lighter. Reactants and products are each at their lowest found, and apart, from runs that aren't among those timed here. Atoms count as bonded within 1.22 times the sum of their covalent radii plus 0.1 Å, and hollows of different stacking aren't told apart.", "search": "The learned potential PET-MAD began 18 scans and 40 guesses with the bonds half made, and refined the lowest, which it also tried at 24 other places. Another learned potential climbed from 32 copies of the lowest tops. DFT tried 4 of the lowest paths, and a lower one may exist. Moves between sites and conformers are taken to be faster than the step. One calculator jumped between all these structures, which is the likely cause of any warning on its trajectory's energy.", "known_errors": ["Against 15 barriers of small molecules on Ru, Rh, Ir and NiAl, derived from measurements (three are those of functionals that match molecular beams, one of them RPBE), the mean absolute error was 0.41 eV (46% of the mean size) in rev-vdW-DF2, 0.50 (55%) in r²SCAN+rVV10, 0.35 (39%) in optB88-vdW and 0.16 (18%) in RPBE. On average rev-vdW-DF2 put the 7 from the gas 0.56 eV (77%) too low, the 5 splittings on the surface 0.29 eV (31%) too low and the 3 recombinations 0.28 eV (22%) too high. In rev-vdW-DF2, 29 differences between them of over 0.2 eV (0.87 on average) were 58% off, and 86% had the right sign. So rev-vdW-DF2 missed our pass mark (0.2 eV and 25%, with differences under 50% off and 85% right in sign). RPBE met it. Trends between faces are barely tested. No measured case had a halogen, a precursor or a large ligand, or was on Mo or a silicide.", "In all 26 whole reactions that were checked against tabulated enthalpies (of metal halides, carbonyls and RuO₄), all four methods put the way from the gaseous precursor to the film too far uphill, by a mean 1.6 to 1.9 eV a molecule (47% to 57% of the mean size). Their spread doesn't show this error, and how it's shared among the steps is unknown.", "A random 162 steps were searched again on PET-MAD alone, about three times as hard and from another seed. In rev-vdW-DF2 its top was over 0.1 eV lower (about 14% of a typical barrier) in 24, and that much higher in 11. Only 10 of the lower ones were converged saddles that lead to the products, and those were at most 0.5 eV lower.", "As a test of the program alone, VASP made r²SCAN+rVV10 single points on the same structures for 1099 steps of smaller fragments without spin. Its barriers differed from our DFT code's by a mean 0.004 eV (0.6% of their mean size), and by at most 0.03."], "outcome": "The top is a saddle that was converged on DFT's forces, with a negative curvature along its mode. DFT relaxations from its two sides gave the structures before and after it. Those could stop at 0.05 eV/Å, so either may be a shelf and no true minimum.", "top_above_the_reactants_eV": {"rev-vdW-DF2": 0.15, "r²SCAN+rVV10": 0.17, "optB88-vdW": 0.21, "RPBE": 0.22, "range": "0.07 eV, 37% of their mean size (0.06 eV without RPBE)"}, "reaction_energy_eV": {"rev-vdW-DF2": -0.05, "r²SCAN+rVV10": -0.13, "optB88-vdW": 0.06, "RPBE": 0.07, "range": "0.20 eV, of values near zero (0.19 eV without RPBE)", "signs": "differ"}, "rates": {"about": "By transition-state theory, at kT/h over the highest in free energy of the top and the two sides, with no tunnelling, diffusion or count of equivalent paths. Where two fragments meet, a constant is per site, and is to be multiplied by both coverages. The adsorbate's atoms vibrate harmonically on a rigid slab, with imaginary modes and those under 50 cm⁻¹ raised to that, which understates the entropy of what is loosely bound.", "°C": [200, 300, 400], "forward": {"rev-vdW-DF2_zero_point_change_to_the_top_eV": -0.01, "rev-vdW-DF2_prefactor_over_the_top_at_300_°C_per_s": "5.7e+12", "log10_rate_constant_per_s": {"rev-vdW-DF2": [11.2, 11.5, 11.7], "r²SCAN+rVV10": [11.1, 11.4, 11.6], "optB88-vdW": [10.6, 11.0, 11.3], "RPBE": [10.5, 10.9, 11.2], "range": [0.7, 0.6, 0.5], "range_without_RPBE": [0.6, 0.5, 0.4]}}, "backward": {"rev-vdW-DF2_zero_point_change_to_the_top_eV": 0.0, "rev-vdW-DF2_prefactor_over_the_top_at_300_°C_per_s": "1.5e+12", "log10_rate_constant_per_s": {"rev-vdW-DF2": [10.0, 10.4, 10.7], "r²SCAN+rVV10": [9.1, 9.6, 10.0], "optB88-vdW": [10.6, 10.9, 11.1], "RPBE": [10.7, 10.9, 11.1], "range": [1.6, 1.3, 1.1], "range_without_RPBE": [1.5, 1.3, 1.1]}}}, "in_rev-vdW-DF2": {"apart": {"AlFI*": "Al to 2 Al and 2 Ni; F to 1 Al", "AlF*": "Al to 2 Al and 2 Ni", "I*": "I to 2 Al and 2 Ni"}, "along_the_path": {"before": {"eV_against_the_top_on_the_structures_mesh": -0.07, "parting_Al1–I3_Å": 2.62, "bonded": "Al to 2 Al and 2 Ni; I to 1 Al"}, "top": {"eV_against_the_top_on_the_structures_mesh": 0.0, "parting_Al1–I3_Å": 2.88, "bonded": "Al to 2 Al and 2 Ni; I to 1 Al"}, "after": {"eV_against_the_top_on_the_structures_mesh": -0.2, "parting_Al1–I3_Å": 3.91, "bonded": "Al to 2 Al and 2 Ni; I to 2 Al and 2 Ni"}}, "at_the_top": {"bonds_to_the_slab_Å": {"Al1–Ni(s)": [2.37, 2.43], "Al1–Al(s)": [2.76, 2.92], "I3–Al(s)": [2.86]}, "own_bonds_Å": {"Al1–F2": 1.66, "Al1–I3": 2.88}, "bader_charge_e": 0.32, "bader_charges_e": {"Al1": 1.77, "F2": -0.88, "I3": -0.56}, "work_function_eV": {"clean": 4.89, "with_it": 5.25}, "d_band_centre_of_the_bonded_atoms_when_clean_eV": -1.53, "largest_move_of_a_slab_atom_Å": 0.12, "wavenumbers_cm-1": "24i 23 70 84 112 144 177 229 808", "structure_Å": "Al1 0.00 0.00 1.82; F2 0.50 -0.46 3.34; I3 -1.95 1.98 2.58; Al(s) -1.70 1.01 -0.10; Al(s) 1.78 -1.39 -0.03; Ni(s) 0.88 0.95 -0.16; Ni(s) -0.74 -1.29 -0.10"}}, "run_times": ["a search for a fragment's poses with the learned potential PET-MAD (67 atoms): 398 s on 16 vCPUs (AMD EPYC).", "a search for a step's saddles with the learned potential PET-MAD (67 atoms): 480 s on 16 vCPUs (AMD EPYC).", "rev-vdW-DF2 search for a saddle and its ends in our DFT code, with the learned potential PET-MAD choosing the steps, 2 runs (67 atoms): 240 to 635 s each on 16 vCPUs (AMD EPYC).", "rev-vdW-DF2 relaxation of a slab in our DFT code (64 atoms): 23 s on 16 vCPUs (AMD EPYC).", "rev-vdW-DF2 single point on a slab in our DFT code, with a search for lower electronic states, 3 runs (64 to 67 atoms): 11 to 200 s each on 16 vCPUs (AMD EPYC).", "r²SCAN+rVV10 single point on a slab in our DFT code, with a search for lower electronic states, 2 runs (64 to 67 atoms): 71 to 114 s each on 16 vCPUs (AMD EPYC).", "optB88-vdW single point on a slab in our DFT code, with a search for lower electronic states, 2 runs (64 to 67 atoms): 18 to 44 s each on 16 vCPUs (AMD EPYC).", "RPBE single point on a slab in our DFT code, with a search for lower electronic states, 2 runs (64 to 67 atoms): 17 to 31 s each on 16 vCPUs (AMD EPYC).", "searches for saddles and their ends with a learned potential, and not DFT (67 atoms): 12 s on one shared H100.", "rev-vdW-DF2 force constants of an adsorbate by finite differences in our DFT code (67 atoms): 190 s on 16 vCPUs (AMD EPYC)."]}